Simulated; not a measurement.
{"material": "amorphous SiO₂/largely crystalline HfO₂ with an oxide layer of 75% Eu and 25% Pr", "family": "dipole layers between amorphous silica and largely crystalline hafnia", "design": {"dopant": "Eu", "codopant": "Pr", "share": 25}, "added_cations_1e14_per_cm2": {"Eu": 5.44, "Pr": 1.81}, "method": "Learned potentials made this structure. NEP89 quenched the two films, and PET-MAD relaxed them, and then, with every mass set to 25 u, melted the middle of the stack at 5000 K, held it at 3200 K for 4.5 ps, cooled it to 1400 K in 9 ps and then to 100 K, and relaxed it. r²SCAN in VASP at 420 eV (PAW, Γ point, dipole correction) then relaxed it for up to 12 steps, towards 0.12 eV/Å. Atoms tagged 0 stayed where the potentials put them, and those tagged 2 moved as one body. A threshold shift is the vacuum step of a blank, which is the same stack with a layer of HfO₂, less this stack's. The learned potential is poor for open 4f shells, so it melted Y in place of Eu, and only the DFT relaxation tells the two apart. There Eu is trivalent, with its 4f electrons held in the core, so their levels are left out of the gap. The learned potential is poor for open 4f shells, so it melted La in place of Pr, and only the DFT relaxation tells the two apart. There Pr is trivalent, with its 4f electrons held in the core, so their levels are left out of the gap. Our DFT code has no PAW file of Eu, Gd or Yb with 4f in the core, so VASP calculated these cells. The undoped ones are our DFT code's.", "check_against_measurements": "This method missed its check: for six elements, differences between mean shifts were 0.32 V off, where 0.25 was allowed and predicting no change gives 0.44. That supports a large change's direction, and not its size. The other quantities are unchecked. No measured shift was compared for Eu. No measured shift was compared for Pr.", "limits": "There is no silicon channel, gate metal or fixed charge, and the layer was put at the interface by hand. The potentials have no explicit long-range electrostatics. PET-MAD's energies favour large dipoles more than r²SCAN's do, so it probably exaggerates differences between layers. The slab's free faces can set its gap. The melt's height is fixed by an assumed volume for each oxide, which the added thickness mostly repeats.", "note": "This is one small glass. Its step scatters from glass to glass by 0.6 to 1.2 V, depending on the layer, so only the mean of many is a prediction. A state's shares are of its weight inside VASP's PAW spheres, and another division would give other shares.", "caution": "Some of these results are doubtful; see the notes after them.", "zero_of_the_shifts": "The blank only adds HfO₂ to HfO₂, which should shift nothing, yet its vacuum step lies 0.26 ± 0.05 V from that of the stack with no layer, for an unknown cause. So the zero of these shifts is unsure by about that much, and those from the blank were mostly more negative than the measured ones.", "threshold_shift_of_all_cells_V": {"mean": -0.383, "standard_error": 0.066, "cells": 128, "mean_from_the_stack_with_no_layer": -0.118}, "r2SCAN": {"vacuum_step_hafnia_less_silica_eV": -2.038, "slab_gap_eV": 4.036, "highest_filled_state_shares": {"O": 0.94, "Si": 0.0, "Hf": 0.01, "Eu": 0.04, "Pr": 0.01}, "lowest_empty_state_shares": {"O": 0.16, "Si": 0.0, "Hf": 0.23, "Eu": 0.55, "Pr": 0.05}, "threshold_shift_V": 0.623, "largest_force_left_eV_per_angstrom": 0.403, "dopants": {"Eu": {"effective_coordination_number": 5.4, "oxygen_bond_angstrom": 2.285, "share_of_its_oxygens_on_Si": 0.41, "share_of_its_oxygens_on_Hf": 0.63}, "Pr": {"effective_coordination_number": 5.67, "oxygen_bond_angstrom": 2.409, "share_of_its_oxygens_on_Si": 0.5, "share_of_its_oxygens_on_Hf": 0.58}}, "Si_O_Si_bridges": 42, "oxygens_on_one_Si": 12, "O_O_bonds": 0}, "structure_from_the_learned_potentials": {"cell_angstrom": [10.5, 10.5, 29.0], "elements": "O O O O O Si Si O Si Si Si O Si Si O O O Si O Si Si O O Si Si Si O O O O O Si O O O O O O O O Si O O O Si O O O O O O O O Si O O O Si Si O Si Si Si O Si O Si O O O O O Hf O O O Hf O Hf O O O O O O O Hf O O O Hf Hf O O O O Hf O O O O O O Hf Hf O Hf O Hf O O Hf O O Hf Hf O O Hf O Hf O Hf O Hf O Hf O O Hf O Hf O O Hf O O O O O O O Hf Hf O O O Eu O Pr Eu O O Pr O Eu O Eu O O O Eu Eu O", "tags": "10101100000011110010110100110001001100111010000101011100101101001011011021122222121211221221222121211111111222211122211221121112221212122121121111111111111111111111", "positions_angstrom": [[9.054, 7.868, 10.318], [6.463, 9.793, 5.196], [9.768, 3.805, 12.956], [7.145, 3.904, 5.576], [5.622, 5.277, 12.594], [9.292, 0.852, 8.924], [5.062, 9.721, 6.034], [4.737, 3.018, 6.12], [2.286, 0.317, 6.113], [1.471, 7.931, 7.382], [6.609, 5.971, 8.469], [3.157, 4.156, 7.85], [1.963, 5.653, 11.718], [9.538, 4.925, 11.836], [1.051, 8.102, 8.998], [2.491, 4.509, 12.675], [5.326, 6.929, 8.094], [5.747, 4.28, 6.311], [2.638, 7.071, 12.178], [3.699, 2.698, 7.309], [10.47, 8.671, 10.081], [3.611, 1.4, 13.591], [3.79, 0.089, 5.477], [2.495, 4.395, 16.348], [8.681, 3.822, 6.144], [6.807, 9.943, 8.463], [9.98, 10.146, 9.713], [5.53, 0.046, 12.475], [4.597, 8.189, 5.924], [6.177, 4.528, 7.862], [0.676, 4.201, 8.488], [3.915, 2.11, 10.074], [8.748, 3.639, 7.764], [8.982, 10.395, 5.256], [8.203, 5.711, 12.278], [6.701, 5.818, 10.067], [1.889, 9.407, 6.825], [8.011, 6.479, 7.748], [9.772, 2.185, 9.667], [7.66, 0.79, 8.857], [2.154, 4.195, 9.127], [4.516, 2.015, 8.528], [4.821, 2.923, 11.098], [9.978, 0.842, 7.473], [9.97, 1.032, 5.857], [5.452, 10.163, 7.573], [8.366, 7.775, 5.433], [2.431, 2.814, 9.919], [2.732, 6.909, 7.13], [0.702, 8.861, 11.556], [0.962, 0.732, 5.249], [1.225, 8.408, 14.03], [3.56, 0.693, 10.814], [1.926, 8.46, 12.557], [9.45, 2.54, 5.497], [2.49, 1.681, 6.987], [6.642, 7.637, 11.859], [7.912, 9.303, 5.774], [7.711, 8.581, 11.007], [6.718, 9.09, 9.812], [9.066, 6.73, 6.488], [6.706, 5.993, 11.7], [4.341, 6.862, 6.785], [4.889, 5.607, 5.88], [3.977, 0.363, 12.357], [9.337, 5.275, 5.806], [9.743, 3.667, 9.039], [8.251, 9.541, 12.156], [0.046, 7.358, 6.818], [2.351, 5.435, 10.141], [9.279, 4.564, 10.277], [7.828, 9.237, 7.408], [9.69, 9.386, 22.264], [4.22, 5.899, 20.002], [1.742, 0.471, 17.643], [0.303, 0.636, 21.985], [7.022, 7.636, 23.355], [5.87, 2.386, 23.795], [4.431, 2.384, 22.275], [3.062, 9.378, 23.737], [9.434, 9.395, 20.129], [0.618, 5.887, 23.8], [7.999, 0.221, 14.525], [5.871, 5.89, 23.795], [1.71, 4.096, 17.787], [7.109, 1.341, 17.772], [7.023, 4.137, 23.361], [3.061, 5.881, 23.748], [6.866, 9.599, 19.542], [0.304, 4.134, 21.988], [9.688, 2.386, 22.267], [2.81, 7.622, 19.612], [3.025, 0.635, 21.79], [5.551, 4.134, 21.979], [3.062, 2.377, 23.754], [9.157, 5.808, 16.228], [9.689, 5.886, 22.263], [4.261, 2.282, 20.173], [0.619, 2.384, 23.804], [6.128, 6.33, 16.189], [4.226, 3.917, 18.203], [6.64, 4.367, 18.491], [9.71, 2.21, 16.062], [5.61, 2.486, 18.652], [7.84, 7.274, 16.407], [4.123, 7.711, 17.988], [0.25, 9.386, 18.136], [5.552, 7.632, 21.969], [4.434, 5.882, 22.274], [3.028, 7.622, 21.789], [8.31, 2.39, 23.733], [8.105, 7.848, 19.728], [3.601, 5.592, 16.48], [6.623, 7.24, 18.541], [1.771, 7.632, 23.374], [1.769, 4.131, 23.38], [8.278, 4.136, 21.776], [1.658, 9.385, 19.701], [5.211, 5.801, 17.896], [8.278, 0.64, 21.775], [7.019, 0.637, 23.358], [1.815, 2.328, 19.747], [2.907, 0.579, 19.58], [8.31, 9.387, 23.725], [2.82, 4.148, 19.666], [6.973, 9.271, 16.713], [8.104, 0.714, 19.703], [3.026, 4.124, 21.796], [0.62, 9.384, 23.802], [4.435, 9.383, 22.267], [9.505, 0.523, 18.259], [1.771, 0.632, 23.376], [1.468, 7.741, 17.691], [0.306, 7.637, 21.98], [8.237, 4.034, 19.687], [5.871, 9.386, 23.788], [8.31, 5.89, 23.727], [10.031, 9.692, 16.153], [8.281, 7.634, 21.773], [9.268, 7.833, 18.056], [9.057, 5.952, 20.039], [5.549, 0.636, 21.973], [8.514, 0.602, 16.341], [5.457, 9.299, 18.033], [6.933, 2.367, 20.126], [4.429, 0.733, 18.016], [0.354, 5.908, 11.847], [9.607, 9.256, 13.843], [3.1, 3.061, 15.694], [2.759, 7.635, 15.758], [9.876, 4.136, 15.025], [8.172, 7.882, 14.574], [1.666, 5.896, 19.701], [6.263, 9.175, 13.974], [3.13, 9.503, 12.723], [4.319, 3.603, 13.006], [9.498, 4.045, 18.202], [0.071, 5.903, 18.02], [4.232, 9.464, 15.851], [4.193, 9.377, 20.024], [1.27, 5.142, 15.572], [0.276, 2.329, 18.187], [3.213, 0.89, 15.897], [9.465, 2.358, 20.143]]}, "structure_after_r2SCAN": {"cell_angstrom": [10.5, 10.5, 29.0], "elements": "O O O O O Si Si O Si Si Si O Si Si O O O Si O Si Si O O Si Si Si O O O O O Si O O O O O O O O Si O O O Si O O O O O O O O Si O O O Si Si O Si Si Si O Si O Si O O O O O Hf O O O Hf O Hf O O O O O O O Hf O O O Hf Hf O O O O Hf O O O O O O Hf Hf O Hf O Hf O O Hf O O Hf Hf O O Hf O Hf O Hf O Hf O Hf O O Hf O Hf O O Hf O O O O O O O Hf Hf O O O Eu O Pr Eu O O Pr O Eu O Eu O O O Eu Eu O", "tags": "10101100000011110010110100110001001100111010000101011100101101001011011021122222121211221221222121211111111222211122211221121112221212122121121111111111111111111111", "positions_angstrom": [[9.23, 7.931, 10.367], [6.463, 9.793, 5.196], [9.813, 3.72, 12.736], [7.145, 3.904, 5.576], [5.466, 5.598, 12.543], [9.326, 0.871, 8.939], [5.062, 9.721, 6.034], [4.737, 3.018, 6.12], [2.286, 0.317, 6.113], [1.471, 7.931, 7.382], [6.609, 5.971, 8.469], [3.157, 4.156, 7.85], [1.843, 5.63, 11.725], [9.447, 4.918, 11.76], [1.142, 8.087, 8.997], [2.244, 4.513, 12.814], [5.326, 6.929, 8.094], [5.747, 4.28, 6.311], [2.686, 6.98, 12.053], [3.699, 2.698, 7.309], [10.631, 8.736, 10.075], [3.454, 1.355, 13.443], [3.79, 0.089, 5.477], [3.382, 4.815, 16.074], [8.681, 3.822, 6.144], [6.807, 9.943, 8.463], [10.133, 10.204, 9.694], [5.734, 0.484, 12.631], [4.597, 8.189, 5.924], [6.177, 4.528, 7.862], [0.676, 4.201, 8.488], [3.926, 2.102, 10.045], [8.748, 3.639, 7.764], [8.982, 10.395, 5.256], [8.095, 5.597, 12.289], [6.686, 5.955, 10.08], [1.889, 9.407, 6.825], [8.011, 6.479, 7.748], [9.762, 2.225, 9.683], [7.693, 0.769, 8.886], [2.141, 4.116, 9.118], [4.516, 2.015, 8.528], [4.764, 3.054, 11.005], [9.978, 0.842, 7.473], [9.97, 1.032, 5.857], [5.452, 10.163, 7.573], [8.366, 7.775, 5.433], [2.397, 2.707, 9.875], [2.732, 6.909, 7.13], [1.02, 8.973, 11.482], [0.962, 0.732, 5.249], [1.734, 8.612, 13.938], [3.748, 0.661, 10.77], [2.29, 8.477, 12.43], [9.45, 2.54, 5.497], [2.49, 1.681, 6.987], [6.9, 7.793, 11.954], [7.912, 9.303, 5.774], [7.885, 8.699, 10.98], [6.799, 9.063, 9.806], [9.066, 6.73, 6.488], [6.693, 6.164, 11.703], [4.341, 6.862, 6.785], [4.889, 5.607, 5.88], [4.18, 0.388, 12.318], [9.337, 5.275, 5.806], [9.732, 3.695, 9.025], [8.449, 9.832, 11.956], [0.046, 7.358, 6.818], [2.296, 5.296, 10.207], [9.243, 4.682, 10.178], [7.828, 9.237, 7.408], [10.537, 9.776, 21.905], [5.082, 6.248, 19.684], [2.519, 0.83, 17.389], [1.15, 1.027, 21.625], [7.868, 8.026, 22.996], [6.717, 2.776, 23.435], [5.278, 2.775, 21.916], [3.909, 9.768, 23.378], [10.29, 9.756, 19.779], [1.465, 6.277, 23.441], [8.658, 0.72, 14.264], [6.718, 6.28, 23.435], [2.596, 4.444, 17.475], [7.932, 1.771, 17.44], [7.869, 4.527, 23.001], [3.908, 6.271, 23.389], [7.728, 9.988, 19.17], [1.15, 4.525, 21.628], [10.534, 2.777, 21.908], [3.638, 8.016, 19.276], [3.872, 1.025, 21.43], [6.397, 4.525, 21.619], [3.909, 2.767, 23.394], [9.966, 6.159, 15.77], [10.536, 6.277, 21.904], [5.122, 2.714, 19.84], [1.465, 2.774, 23.445], [6.962, 6.775, 15.867], [5.065, 4.295, 17.821], [7.466, 4.763, 18.172], [10.61, 2.578, 15.712], [6.449, 2.889, 18.323], [8.704, 7.647, 16.035], [4.952, 8.061, 17.69], [1.039, 9.769, 17.81], [6.399, 8.023, 21.61], [5.28, 6.273, 21.915], [3.875, 8.013, 21.429], [9.156, 2.78, 23.373], [8.951, 8.225, 19.371], [4.504, 5.984, 16.145], [7.446, 7.616, 18.245], [2.617, 8.022, 23.014], [2.616, 4.522, 23.021], [9.125, 4.526, 21.416], [2.498, 9.759, 19.38], [6.078, 6.198, 17.557], [9.125, 1.031, 21.416], [7.866, 1.027, 22.998], [2.702, 2.711, 19.447], [3.74, 0.954, 19.276], [9.156, 9.777, 23.366], [3.702, 4.54, 19.328], [7.773, 9.649, 16.393], [8.902, 1.11, 19.37], [3.873, 4.514, 21.437], [1.466, 9.774, 23.442], [5.282, 9.773, 21.907], [10.292, 0.899, 17.946], [2.618, 1.023, 23.016], [2.31, 8.208, 17.318], [1.153, 8.027, 21.62], [9.07, 4.444, 19.339], [6.717, 9.776, 23.428], [9.157, 6.28, 23.368], [10.763, 10.121, 15.841], [9.127, 8.024, 21.413], [10.082, 8.206, 17.679], [9.891, 6.343, 19.705], [6.395, 1.027, 21.614], [9.326, 1.058, 16.037], [6.259, 9.656, 17.709], [7.771, 2.764, 19.791], [5.256, 1.109, 17.746], [0.255, 5.961, 11.903], [10.248, 9.798, 13.459], [3.874, 3.472, 15.312], [3.574, 7.968, 15.412], [10.8, 4.444, 14.502], [8.931, 8.315, 14.239], [2.553, 6.289, 19.314], [6.947, 9.64, 13.92], [3.671, 9.317, 12.493], [4.327, 3.784, 12.929], [10.291, 4.447, 17.848], [0.942, 6.283, 17.529], [5.053, 9.816, 15.635], [5.039, 9.758, 19.699], [2.161, 5.664, 15.382], [1.101, 2.715, 17.892], [3.884, 1.2, 15.658], [10.289, 2.758, 19.811]]}, "notes_on_the_results": {"known_limit": "Where our DFT code holds a lanthanide's 4f shell in the core, it uses pslibrary's PAW files with an added f projector. That projector was set by agreement with VASP, so a repeat in VASP isn't wholly independent. "}, "run_times": ["melt and quench of 2 cells with the learned potential PET-MAD, 64 runs (164 atoms): 2,054 to 5,279 s each on 4 vCPUs (AMD EPYC, Intel Xeon).", "r²SCAN relaxation in VASP, 128 runs (164 atoms): 1,186 to 5,922 s each on 16 vCPUs (AMD EPYC, Intel Xeon).", "HSE06 single point in VASP, 4 runs (164 atoms): 1,214 to 2,394 s each on 16 vCPUs (AMD EPYC)."]}